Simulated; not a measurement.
{"formula": "RbAgCuBr6", "space_group": "Cm", "property": "refractive index and optical absorption", "method": {"name": "r²SCAN+rVV10 by independent particles, moved to HSE06's gap, without excitons, local fields, phonons or spin–orbit coupling", "program": "dft", "known_error": "We have no test on magnets, and in our tests on 54 other crystals with direct gaps over 1.2 eV, it missed the refractive index measured below the gap by 3% on average."}, "notes": ["HSE06 can hold up moments and open a false gap in a compound of more than divalent copper that is really a metal.", "The onsets share the error of HSE06's gap. We have no test on such magnets, and in our tests on 44 magnetic insulators of 3d metals HSE06 missed the measured gap by 0.7 eV on average.", "The remaining notes are on the crystal's structure and ground state.", "r²SCAN binds monovalent Cu in halides too weakly against divalent Cu and the metal, by 0.3 to 0.5 eV for each Cu atom in our tests against measurement. So it makes the real CuCl, CuBr and CuI unstable, and halides with less Cu too stable.", "r²SCAN+rVV10 can choose the wrong magnetic order, or give one to a crystal that really has none."], "caution": "Some of these results are doubtful; see the notes after them.", "structure": {"cell": {"a": 10.992, "b": 6.164, "c": 7.883, "beta": 100.26}, "sites": [["Rb", "2a", 0, 0, 0], ["Ag", "2a", 0.3534, 0, 0.5826], ["Cu", "2a", 0.6431, 0, 0.4199], ["Br", "2a", 0.131, 0, 0.4417], ["Br", "2a", 0.3129, 0, 0.8856], ["Br", "2a", 0.426, 0, 0.2946], ["Br", "2a", 0.5849, 0, 0.7002], ["Br", "2a", 0.6844, 0, 0.136], ["Br", "2a", 0.8517, 0, 0.5574]], "relaxed_in": "r²SCAN+rVV10", "starting_structure": "a calculated one from the Alexandria database"}, "values": {"refractive_index_at_long_wavelengths": 4.15, "electronic_permittivity": 17.2, "refractive_index_at_589_nm": 1.86, "refractive_index_at_589_nm_by_polarisation": {"at 32° from a": 1.47, "at 21° from c": 2.67, "along b": 1.79}, "birefringence_at_long_wavelengths": 3.811, "birefringence_at_589_nm": 1.196, "abbe_number": null, "onset_of_direct_absorption_at_1_per_μm_eV": 0.79, "onset_above_band_gap_eV": 0.16, "onset_of_direct_absorption_at_10_per_μm_eV": 0.79, "direct_absorption_at_589_nm_per_μm": 38, "efficiency_of_an_ideal_solar_cell_0.5_μm_thick_by_direct_absorption_percent": 18.1}, "ground_state": {"method": "r²SCAN+rVV10", "program": "dft", "energy_above_hull_meV_per_atom": 43, "magnetic_order": "antiferromagnetic"}, "notes_on_the_results": {"notes": ["Every transition is moved up by 0.53 eV, which makes the least direct gap 0.79 eV, as in HSE06. The band gap in HSE06 is 0.63 eV, and without phonons nothing is absorbed between the two.", "The transition across r²SCAN+rVV10's least direct gap is weak: its Kane energy 2|p|²/m is 0.36 eV, as a mean over polarisations. No transition at that point up to 3.0 eV higher has a mean Kane energy of 1 eV. But absorption is strong just above that gap, so the transition across the least direct gap doesn't describe the edge.", "Some polarisation reaches 1 per μm at 0.79 eV, and at 1.31 eV all of them do, a spread of 0.52 eV. The first polarisation lies at 16° from c and the last along b, 90° apart.", "Up to 8 eV, the mean ε₂, smoothed by 0.1 eV, has peaks of 43 at 0.9 eV and 8.6 at 1.5 eV.", "Light of 589 nm lies above the direct gap, so the index there is the real part of a complex one, which we haven't tested and which can change fast with the wavelength. The mean index doesn't rise from 656 nm to 486, where it is 1.93 and 1.50, so it has no Abbe number.", "Sunlight (AM1.5G) offers 61.3 mA/cm² above the band gap of 0.63 eV, of which a film 500 nm thick on a mirror, with no reflection at its front, absorbs 54.8 by direct transitions. With only the radiative loss of a perfect absorber with that gap, a film's efficiency would be 18.1%. That is as uncertain as the absorption near the edge.", "The shift exceeds the gap that it corrects, so the strength of the absorption near the edge is uncertain. Where that absorption is strong, the index is uncertain too, even at long wavelengths. In a magnet one shift for all transitions is crude, and those within an ion's own shell, which colour many such crystals, are missing.", "The remaining notes are on the crystal's structure and ground state.", "The crystal's relaxation began in space group P1 with 9 atoms in the primitive cell, and ended within 0.03 Å of the higher symmetry of space group Cm.", "In r²SCAN+rVV10, a gap as narrow as this crystal's is often half the real one, or less."]}, "run_times": {"this_property": ["HSE06 single point with band energies, 2 runs (18 atoms, 16 k-points, spin-polarised): 57 s (bands at 7 k-points) and 63 s (bands at 9 k-points) on 32 vCPUs (Intel Xeon).", "PBEsol+U single point (18 atoms, 8 k-points, spin-polarised): 17 s on 4 vCPUs (Intel Xeon).", "HSE06 single point (18 atoms, 16 k-points, spin-polarised): 30 s on 32 vCPUs (Intel Xeon).", "r²SCAN+rVV10 single point with independent-particle optics (18 atoms, 192 k-points, 182 bands, k·p interpolation between the k-points, spin-polarised): 5.8 min on 16 vCPUs (Intel Xeon).", "r²SCAN+rVV10 single point with independent-particle optics (18 atoms, 192 k-points, 1 k-point for the optics, 24 empty bands, spin-polarised): 5.8 min on 16 vCPUs (Intel Xeon).", "Together these used 4.4 vCPU-hours."]}}